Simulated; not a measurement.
{"formula": "HfZrAl6", "space_group": "I4mm", "property": "relaxed structure and formation energy", "method": {"name": "r²SCAN", "program": "dft", "known_error": "On alloys and other crystals with few anions or none in our tests, it missed measured formation enthalpies by 0.05 eV per atom and volumes by 1.5% on average. Its competing phases and elements may have used any of our builds. Put on one zero, their energies agreed within 0.13 meV per atom in nine of ten, but about one magnetic run in fifty ended in another state."}, "notes": ["A learned potential took the relaxation's first steps, and DFT finished it. No distortion of lower symmetry was looked for, except any that an order of spins or orbitals brings, so the crystal may be unstable against one.", "The values with spin–orbit coupling rest on a further run, with no atom moved. All the others leave it out.", "The hull is built from a list of measured and predicted phases of these elements, in the same method. Most of those were relaxed by a learned potential and then loosely by DFT, which in a few left the potential's cell as it was.", "In our tests the cohesive energies of 22 transition metals missed by 0.4 eV per atom on average, and a compound carries its elements' errors in proportion.", "The states at the Fermi level are averaged over about 0.1 eV.", "A label such as Al1 counts that element's sites, in the structure's order.", "The formation energy is relative to hcp Hf, ω-Zr (lower in r²SCAN than its usual form) and fcc Al.", "Our list of phases has no other structure of this formula, so none was compared."], "structure": {"cell": {"a": 3.987, "c": 17.155}, "sites": [["Hf", "2a", 0, 0, 0], ["Zr", "2a", 0, 0, 0.2382], ["Al", "2a", 0, 0, 0.4939], ["Al", "2a", 0, 0, 0.7445], ["Al", "4b", 0, 0.5, 0.1183], ["Al", "4b", 0, 0.5, 0.3702]], "relaxed_in": "r²SCAN", "before_relaxation": {"source": "a calculated one from the Open Quantum Materials Database", "space_group": "I4mm", "cell": {"a": 4.003, "c": 17.289}, "sites": [["Hf", "2a", 0, 0, 0], ["Zr", "2a", 0, 0, 0.2383], ["Al", "2a", 0, 0, 0.4944], ["Al", "2a", 0, 0, 0.7441], ["Al", "4b", 0, 0.5, 0.1187], ["Al", "4b", 0, 0.5, 0.3698]]}}, "values": {"formation_energy_eV_per_atom": -0.482, "energy_above_hull_meV_per_atom": 0, "cohesive_energy_eV_per_atom": 4.68, "band_gap_eV": 0.0, "states_at_fermi_level_per_eV_per_atom": 0.26, "unenhanced_sommerfeld_coefficient_mJ_per_K2_per_mol_of_atoms": 0.61, "density_g_per_cm3": 5.26, "volume_Å3_per_atom": 17.05, "magnetic_order": "none", "formation_energy_with_spin_orbit_eV_per_atom": -0.482, "band_gap_with_spin_orbit_eV": 0.0, "states_at_fermi_level_with_spin_orbit_per_eV_per_atom": 0.26, "dimensions_of_bonding": 3, "is_polar": true, "nearest_neighbours_Å": {"Al–Al": 2.82, "Hf–Al": 2.82, "Zr–Al": 2.82}, "neighbours": {"Hf": "12 Al (4 at 2.82, 4 at 2.85 and 4 at 2.99 Å) [cuboctahedron]", "Zr": "12 Al (4 at 2.82, 4 at 2.86 and 4 at 3.02 Å) [cuboctahedron]", "Al1": "4 Hf at 2.82 Å and 8 Al (4 at 2.91 and 4 at 2.92 Å) [cuboctahedron]", "Al2": "4 Zr at 2.82 Å and 8 Al at 2.94 Å [cuboctahedron]", "Al3": "8 Al (4 at 2.82, 2 at 2.92 and 2 at 2.94 Å), 2 Hf at 2.85 Å and 2 Zr at 2.86 Å [cuboctahedron]", "Al4": "8 Al (4 at 2.82, 2 at 2.91 and 2 at 2.94 Å), 2 Hf at 2.99 Å and 2 Zr at 3.02 Å [cuboctahedron]"}, "shortest_distances_of_other_pairs_Å": {"Hf–Hf": 3.99, "Zr–Zr": 3.99}, "lowest_mixture_of_other_formulas": [{"formula": "HfAl3", "space_group": "I4/mmm", "share_of_atoms": 0.5, "formation_energy_eV_per_atom": -0.439, "structure_is_from": "the Materials Project"}, {"formula": "ZrAl3", "space_group": "I4/mmm", "share_of_atoms": 0.5, "formation_energy_eV_per_atom": -0.525, "structure_is_from": "the Materials Project"}], "energy_above_that_mixture_meV_per_atom": 0}, "notes_on_the_results": {"notes": ["The relaxed crystal is itself among the listed phases, one from OQMD.", "No lower state came from starting with parallel or opposed spins."]}, "run_times": {"relaxation_and_ground_state": ["The learned potential PET-MAD, first guess at the structure, which DFT may not use (8 atoms): 14 s on 4 vCPUs (Intel Xeon).", "r²SCAN single point, 8 runs: from 6 s (8 atoms, 243 k-points, light settings) to 24 s (16 atoms, 128 k-points, spin-polarised, light settings) on 4 vCPUs (AMD EPYC), summing to 85 s.", "r²SCAN single point, 2 runs (16 atoms, spin-polarised, light settings): 12 s (128 k-points) and 16 s (196 k-points) on 16 vCPUs (AMD EPYC).", "r²SCAN relaxation (8 atoms, 400 k-points, 5 steps): 9 s on 16 vCPUs (AMD EPYC).", "r²SCAN single point with band energies (8 atoms, 400 k-points, bands at 157 k-points): 17 s on 4 vCPUs (AMD EPYC).", "r²SCAN single point with density of states (8 atoms, 144 k-points, 1,152-point k-mesh for the density of states): 16 s on 4 vCPUs (AMD EPYC).", "r²SCAN+SOC single point with density of states (8 atoms, 144 k-points, 1,152-point k-mesh for the density of states): 17 s on 16 vCPUs (AMD EPYC).", "Together these used 23 vCPU-minutes."]}}